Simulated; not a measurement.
{"formula": "BiSn5Se7", "space_group": "Cmcm", "property": "Mössbauer parameters", "of": {"nucleus": "119Sn"}, "method": {"name": "r²SCAN+rVV10", "program": "dft", "known_error": "In our tests its isomer shifts missed 27 measured ones by 0.12 mm/s on average, and its splittings were typically a quarter off, and too large for tin(II)."}, "notes": ["The parameters are for atoms at rest. Velocities are for the γ ray of 23.87 keV. The splitting has the sign of eQVzz, for the excited level's tabulated quadrupole moment Q of −132 mb (Stone, IAEA, INDC(NDS)-0833, 2021). A site's number counts its element's sites in the structure's order.", "The isomer shift is against CaSnO₃ or SnO₂, from the density at the nucleus by a straight line that is fitted to the measured shifts of 27 sites. How well it ranks similar crystals hasn't been tested.", "Spin–orbit coupling is left out, which can move the gradients at and beside Bi and Sn. In our tests it moved some heavy elements' by next to nothing, and Bi's in Bi₂Se₃ by over half."], "structure": {"cell": {"a": 4.102, "b": 13.713, "c": 24.898}, "sites": [["Bi", "4c", 0, 0.2099, 0.25], ["Sn", "4a", 0, 0, 0], ["Sn", "8f", 0, 0.27, 0.5768], ["Sn", "8f", 0, 0.4611, 0.1491], ["Se", "4c", 0, 0.5597, 0.25], ["Se", "8f", 0, 0.0916, 0.1094], ["Se", "8f", 0, 0.1852, 0.679], ["Se", "8f", 0, 0.3649, 0.0374]], "relaxed_in": "r²SCAN+rVV10", "starting_structure": "a calculated one from the Alexandria database"}, "values": {"sites": {"Sn1": {"isomer_shift_mm_per_s": 3.42, "quadrupole_splitting_mm_per_s": -0.28, "Vzz_1e21_V_per_m2": 3.32, "asymmetry": 0.2, "Vzz_axis": "towards a neighbouring Se"}, "Sn2": {"isomer_shift_mm_per_s": 3.37, "quadrupole_splitting_mm_per_s": 0.16, "Vzz_1e21_V_per_m2": -1.95, "asymmetry": 0.06, "Vzz_axis": "towards a neighbouring Se"}, "Sn3": {"isomer_shift_mm_per_s": 3.47, "quadrupole_splitting_mm_per_s": -0.09, "Vzz_1e21_V_per_m2": 1.0, "asymmetry": 0.77, "Vzz_axis": "along c"}}, "mean_isomer_shift_mm_per_s": 3.42}, "ground_state": {"method": "r²SCAN+rVV10", "program": "dft", "energy_above_hull_meV_per_atom": 48, "magnetic_order": "none"}, "notes_on_the_results": {"notes": ["By Löwdin's projections, Sn1's valence shell holds 1.81 s and 1.81 p electrons, of which the p orbital along the axis of Vzz holds 0.59 electrons, and the two across it 0.61 each on average; Sn2's valence shell holds 1.79 s and 1.83 p electrons, of which the p orbital along the axis of Vzz holds 0.62 electrons, and the two across it 0.60 each on average; Sn3's valence shell holds 1.82 s and 1.79 p electrons, of which the p orbital along the axis of Vzz holds 0.59 electrons, and the two across it 0.60 each on average. These counts move charge from anions to cations, so they compare only between sites with like neighbours, and to about 0.03 electron. In our tests an imbalance of under 0.2 electron followed the gradient poorly. In a few test crystals an s electron was worth about +3.6 mm/s of shift, and a p electron −0.4."]}, "run_times": {"this_property": ["r²SCAN+rVV10 single point with electric field gradients, 2 runs (26 atoms): 45 s (80 k-points) and 1.7 min (216 k-points) on 16 vCPUs (Intel Xeon).", "r²SCAN+rVV10 single point (26 atoms, 160 k-points): 2.1 min on 16 vCPUs (Intel Xeon).", "Together these used 73 vCPU-minutes."]}}